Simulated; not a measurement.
{"formula": "LiLuSiO4", "space_group": "Pnma", "property": "lattice thermal conductivity", "of": {"temperature_K": 600}, "method": {"name": "the phonons' Boltzmann equation with three-phonon, four-phonon and isotope scattering, and wave-like tunnelling between branches, on forces from r²SCAN", "program": "The DFT code, phono3py 4.13 and FourPhonon 1.3, with our own scripts for the force constants", "known_error": "In our tests near 300 K, some in PBEsol, crystals that were too anharmonic for this method or had imaginary modes came out at 0.3 to 4 times the measured value."}, "notes": ["The crystal is taken as perfectly ordered, and any mixing of its elements on one kind of site, as in a solid solution, would usually lower the conductivity, and greatly if their masses differ widely.", "An element's sites are numbered in the order in which the structure lists them.", "Wavevectors q are in the reciprocal axes of the conventional cell.", "The remaining notes are on the crystal's structure and ground state.", "The gap in r²SCAN is typically 20 to 30% too narrow, by our tests."], "caution": "Some of these results are doubtful; see the notes after them.", "structure": {"cell": {"a": 10.702, "b": 6.198, "c": 4.881}, "sites": [["Li", "4a", 0, 0, 0], ["Lu", "4c", 0.2232, 0.25, 0.4767], ["Si", "4c", 0.4129, 0.25, 0.9149], ["O", "4c", 0.0519, 0.25, 0.7158], ["O", "4c", 0.4037, 0.25, 0.2434], ["O", "8d", 0.1621, 0.545, 0.2714]], "relaxed_in": "r²SCAN", "starting_structure": "a guess, made by putting other elements into another crystal's structure, and relaxing or resizing it with learned potentials"}, "values": {"conductivity_W_per_m_K": null}, "ground_state": {"method": "r²SCAN", "program": "dft", "energy_above_hull_meV_per_atom": 0, "magnetic_order": "none"}, "notes_on_the_results": {"notes": ["The conductivity isn't settled, since at 600 K the calculated widths of its phonons are on average 30.1% of their frequencies, counting none as over 100%, and we trust this perturbation theory only up to 8%. Without four-phonon scattering, whose calculated rates are unsure once they are so high, the mean width would be 9.1%. The fitted force constants give no imaginary phonon.", "The solution itself came to 1.14 W/(m K), as a mean over directions. That and the figures below may be far off, and count as no values. In our tests, crystals that were too anharmonic mostly came out at 0.4 to 0.9 times their measured conductivities, but CuI at 4 times. The force constants were fitted to the forces in 50 randomly displaced supercells, with Born charges found by perturbation theory with r²SCAN.", "By direction, the solution came to 1.11 W/(m K) along a, 1.25 along b and 1.06 along c.", "The heat capacity is 3.21 MJ/(m³ K). In displacements as large as classical thermal motion's, the cubic forces are 20% of the harmonic ones. The strongest bonds set that figure, which says little of a loosely held atom. Over all the modes, most of which carry little heat, the phonons' widths are on average 30.1% of their frequencies, and would be 9.1% without four-phonon scattering. Four-phonon collisions make 34% of the scattering of those that carry the heat.", "Half of the heat is carried by phonons below 58 cm⁻¹, and nine tenths below 935, in a spectrum that reaches 1073 and whose widest gap runs from 643 to 815. Half is carried by free paths of over 3.1 nm, in modes that hold 0.64% of the heat capacity. Half is carried by phonons that are faster than 2.6 km/s, and half by those that live longer than 1.1 ps. These medians follow whichever modes still carry the heat, so more scattering can raise them.", "By frequency, in steps of 200 cm⁻¹ from zero, the shares of the heat are 67, 6, 6, 2, 14 and 5%. By branch, counted from the lowest at each wavevector, the first 6 carry 16, 30, 11, 5, 2 and 1%, and the other 78 together 36%.", "These are the 8 modes with the largest shares of the heat on this mesh of 189 wavevectors, each with its number of equivalent wavevectors, its frequency, speed and lifetime, and their joint share: branch 2 at q = (0, 1/7, 0), ×2, 25 cm⁻¹, 3.1 km/s, 13 ps, 5.3%; branch 2 at q = (1/3, 1/7, 0), ×4, 39 cm⁻¹, 2.6 km/s, 8.1 ps, 5.1%; branch 2 at q = (1/3, 0, 0), ×2, 33 cm⁻¹, 3.0 km/s, 8.8 ps, 4.8%; branch 2 at q = (1/3, 0, 1/9), ×4, 40 cm⁻¹, 2.8 km/s, 5.7 ps, 4.2%; branch 3 at q = (0, 1/7, 0), ×2, 45 cm⁻¹, 5.6 km/s, 2.9 ps, 3.6%; branch 2 at q = (0, 0, 1/9), ×2, 24 cm⁻¹, 3.0 km/s, 7.2 ps, 2.5%; branch 3 at q = (0, 0, 1/9), ×2, 41 cm⁻¹, 5.0 km/s, 2.3 ps, 2.3%; branch 1 at q = (1/3, 0, 1/9), ×4, 39 cm⁻¹, 2.8 km/s, 2.9 ps, 2.1%. The modes nearest Γ also stand for the longer waves that the mesh misses, so their shares, and those of the lowest frequencies, depend on the mesh. The four-phonon rates are sampled at random, so the lifetime and share of a mode that is scattered mostly that way can be far off.", "It would be 39% higher without four-phonon scattering, 1% higher with one isotope of each element, and the same by relaxation times. Tunnelling between modes gives 54% of it, or 0.61 W/(m K), which is left out of the shares of the heat above. Our own correction for the longest sound waves, which phono3py's mesh samples poorly, gives 8% of the conductivity. In grains of 100 nm, whose walls scatter every phonon, it is 1.09 W/(m K), or 96% as much. That includes 0.61 W/(m K) of tunnelling, which was calculated again with the walls' scattering added to the modes' widths. Of the heat in those grains, tunnelling aside, half is carried below 67 cm⁻¹ and nine tenths below 939, and the lowest three branches carry 53%. With tunnelling, the conductivity within such a grain is 1.06 W/(m K) along a, 1.19 along b and 1.03 along c. Tunnelling isn't calculated again for the mean values without four-phonon scattering and with one isotope of each element, but is held at 0.61 W/(m K).", "By the fitted force constants, the lowest optical mode at Γ is 70 cm⁻¹, moving the atoms mostly along c, with 78% of its kinetic energy on Lu and 16% on O (11% on O3); and the lowest mode of the waves that double the cell, at q = (1/2, 0, 0), is 43 cm⁻¹, moving the atoms mostly along c, with 71% of its kinetic energy on Lu and 19% on O (11% on O3). A mode can be low because its atoms are heavy, so these shares needn't show which atom is held most loosely.", "At 600 K its phonons are strongly damped. Heat then also shifts their frequencies, which is left out, and can change the value by a third or more. The widths and the four-phonon share may be too high, and the conductivity too low, since the crystal has stiff bonds, with phonons up to 1073 cm⁻¹, and where such bonds swing, as in a molecular ion, this method can overstate four-phonon scattering.", "A separate calculation of its harmonic spectrum, by frozen waves, found no imaginary mode at its own wavevectors."]}, "run_times": {"this_property": ["Drawing of randomly displaced supercells: 2 s on 4 vCPUs (AMD EPYC).", "r²SCAN single point, 54 runs: from 7 s (84 atoms, 4 k-points) to 54 s (84 atoms, 2×2×2 k-mesh) on 16 vCPUs, summing to 18 min.", "r²SCAN DFPT permittivity and Born charges with their ground state (28 atoms, 36 k-points, further k-points of its own for the field's response): 27 s on 16 vCPUs (Intel Xeon).", "phono3py and FourPhonon, phonon Boltzmann transport with three-phonon scattering and randomly sampled four-phonon processes, after a fit of force constants to given forces (28 atoms, 189 three-phonon q-points): 6.0 min on 16 vCPUs (Intel Xeon).", "Together these used 6.4 vCPU-hours."]}}